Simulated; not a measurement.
{"material": "Bi₂Te₂Se on HfNBr", "family": "stacked monolayers of unlike semiconductors", "design": {"first": "HfNBr", "second": "Bi2Te2Se"}, "what": "The band offsets of one monolayer on another. The barrier for an electron is the second sheet's conduction edge less the first's, and for a hole the first's valence edge less the second's. Where a sheet's two faces are of different elements, the one named last faces the other sheet. A polar sheet's free structure may be given either way up. No sheet's stability was tested. Structures are Cartesian, in Å.", "method": "The programs are VASP 6.6.1 (our patched build r9) and our DFT code, both without spin polarisation. Each free sheet is relaxed in r²SCAN+rVV10 in VASP, within its structure type, after a rough relaxation in PBEsol. Its band edges against the vacuum are from HSE06 in VASP, plus a shift by spin–orbit coupling. Its r²SCAN edges, which are given for comparison, are also VASP's, without the coupling. For HfNBr, the spin–orbit shift is from r²SCAN in VASP. For Bi₂Te₂Se, the spin–orbit shift is the difference between HSE06's bands with and without the coupling, in our DFT code. That sheet's bands are then interpolated onto a finer k-mesh, with the help of r²SCAN's bands with the coupling, also from our DFT code. A slightly strained common cell gives the spacing, the binding and the dipole that joining makes, which is added to the offsets. The stack is relaxed in r²SCAN+rVV10 in VASP, with no dipole correction. Its binding and dipole are from single points in r²SCAN+rVV10 in our DFT code, with a dipole correction and without spin–orbit coupling. The common cell stands for a twisted or incommensurate stack, on which the spacing and binding depend. The sheets' mixing of states and screening of each other are left out, as are excitons, and an alloy is one ordered cell. The check against measurements used only VASP, with spin–orbit shifts from r²SCAN, so the steps in our DFT code are untested against measurement.", "check_against_measurements": {"summary": "No barrier for electrons was scored against a measurement in this family. Five between dichalcogenides of Mo, W or Pt were missed by 0.07 eV on average (Baranowski 2017, Li 2021, Catanzaro 2023, Zhao 2024, Zhang 2025). The one that was found for another sheet, from MoS₂ into BN, is converted from two measurements for holes that disagree (Xing 2020, Huberich 2026), and the calculation is 1.3 eV under their mean. The barrier for holes failed its check, mostly through doubtful measurements that it missed by up to 2.8 eV, as from WSe₂ into SnS₂ (Zribi 2019). It was 0.4 to 0.5 eV too small into BN from three dichalcogenides (Ulstrup 2019, Sushko 2020, Magorrian 2022), and 0.4 too large from MoSe₂ into PbI₂ (Xiao 2020). From WS₂ into GaS it is 0.97 eV, against 0.58 for stoichiometric GaS and 0.92 for a sulphur-poor film (Lu 2021). The least change below is a guess from those misses. No binding energy was checked.", "properties": {"barrier for electrons": {"bar": "unchecked", "least_change_taken_as_resolved": "0.6 eV"}}, "failed": {"barrier for holes": "an error in a change of 1.12 eV, against a bar of 0.35 and 1.07 for predicting no change, mostly through three doubtful measurements among nine"}}, "first": {"name": "HfNBr", "formula": "HfNBr", "structure_type": "like β-ZrNCl", "edges_against_the_facing_vacuum_eV": {"r2SCAN": {"valence": -6.532, "conduction": -4.19}, "HSE06": {"valence": -6.974, "conduction": -3.95}, "HSE06_with_spin_orbit_shift": {"valence": -6.949, "conduction": -3.977}}, "edges_in_this_cell's_zone": ["0.17 Å⁻¹ from Γ", "K"], "gap_eV": 2.972, "least_direct_gap_eV": 3.448, "vacuum_rise_from_far_to_facing_side_eV": 0.0, "before_relaxing": {"symbols": ["Br", "Hf", "N", "N", "Hf", "Br"], "cell": [[3.62, 0.0, 0.0], [-1.81, 3.135012, 0.0], [0.0, 0.0, 20.620879]], "positions": [[1.81, 1.045004, 7.0], [0.0, 0.0, 9.010439], [-0.0, 2.090008, 9.460439], [0.0, 0.0, 11.160439], [-0.0, 2.090008, 11.610439], [1.81, 1.045004, 13.620879]]}, "relaxed": {"symbols": ["Br", "Hf", "N", "N", "Hf", "Br"], "cell": [[3.603052, 0.0, 0.0], [-1.801526, 3.120334, 0.0], [0.0, 0.0, 20.526347]], "positions": [[1.801526, 1.040111, 7.0], [0.0, -0.0, 8.972012], [0.0, 2.080223, 9.402258], [0.0, -0.0, 11.124088], [0.0, 2.080223, 11.554334], [1.801526, 1.040111, 13.526347]]}}, "second": {"name": "Bi2Te2Se", "formula": "Bi2Te2Se", "structure_type": "five planes, like Bi₂Te₃", "edges_against_the_facing_vacuum_eV": {"r2SCAN": {"valence": -5.644, "conduction": -4.463}, "HSE06": {"valence": -5.813, "conduction": -4.451}, "HSE06_with_spin_orbit_shift": {"valence": -5.609, "conduction": -5.103}}, "edges_in_this_cell's_zone": ["0.14 Å⁻¹ from Γ", "Γ"], "gap_eV": 0.506, "least_direct_gap_eV": 0.747, "vacuum_rise_from_far_to_facing_side_eV": 0.0, "before_relaxing": {"symbols": ["Te", "Bi", "Se", "Bi", "Te"], "cell": [[4.5, 0.0, 0.0], [-2.25, 3.897114, 0.0], [0.0, 0.0, 19.19308]], "positions": [[0.0, 0.0, 7.0], [0.0, 2.598076, 8.5], [2.25, 1.299038, 9.59654], [0.0, 0.0, 10.69308], [0.0, 2.598076, 12.19308]]}, "relaxed": {"symbols": ["Te", "Bi", "Se", "Bi", "Te"], "cell": [[4.287766, 0.0, 0.0], [-2.143883, 3.713314, 0.0], [0.0, 0.0, 21.246226]], "positions": [[0.0, 0.0, 7.0], [0.0, 2.475543, 8.760946], [2.143883, 1.237771, 10.623113], [-0.0, 0.0, 12.48528], [0.0, 2.475543, 14.246226]]}}, "alignment": "type I, with both carriers lowest in Bi₂Te₂Se", "barriers_from_first_into_second_eV": {"electron": -1.04, "hole": -1.426}, "stack": {"principal_strains": [[0.0154, 0.0154], [-0.0147, -0.0147]], "spacing_A": 3.604, "rigid_binding_meV_per_A2": 13.03, "rise_of_second_sheet_by_the_dipole_eV": 0.085, "before_relaxing": {"symbols": ["Br", "Hf", "N", "N", "Hf", "Br", "Br", "Hf", "N", "N", "Hf", "Br", "Br", "Hf", "N", "N", "Hf", "Br", "Br", "Hf", "N", "N", "Hf", "Br", "Te", "Bi", "Se", "Bi", "Te", "Te", "Bi", "Se", "Bi", "Te", "Te", "Bi", "Se", "Bi", "Te"], "cell": [[7.317197, 0.0, 0.0], [-3.658599, 6.336878, 0.0], [0.0, 0.0, 31.237573]], "positions": [[1.829299, 1.056146, 7.0], [0.0, 0.0, 8.972012], [-0.0, 2.112293, 9.402258], [0.0, 0.0, 11.124088], [-0.0, 2.112293, 11.554334], [1.829299, 1.056146, 13.526347], [-0.0, 4.224585, 7.0], [-1.829299, 3.168439, 8.972012], [-1.829299, 5.280732, 9.402258], [-1.829299, 3.168439, 11.124088], [-1.829299, 5.280732, 11.554334], [-0.0, 4.224585, 13.526347], [5.487898, 1.056146, 7.0], [3.658599, 0.0, 8.972012], [3.658598, 2.112293, 9.402258], [3.658599, 0.0, 11.124088], [3.658598, 2.112293, 11.554334], [5.487898, 1.056146, 13.526347], [3.658598, 4.224585, 7.0], [1.829299, 3.168439, 8.972012], [1.829299, 5.280732, 9.402258], [1.829299, 3.168439, 11.124088], [1.829299, 5.280732, 11.554334], [3.658598, 4.224585, 13.526347], [3.968598, 2.282293, 24.237573], [2.749066, 0.17, 22.476627], [1.529533, 2.282293, 20.61446], [3.968598, 2.282293, 18.752293], [2.749066, 0.17, 16.991347], [0.31, 4.394585, 24.237573], [-0.909533, 2.282292, 22.476627], [-2.129066, 4.394586, 20.61446], [0.31, 4.394585, 18.752293], [-0.909533, 2.282292, 16.991347], [0.31, 0.17, 24.237573], [2.749065, 4.394585, 22.476627], [5.188132, 0.17, 20.61446], [0.31, 0.17, 18.752293], [2.749065, 4.394585, 16.991347]]}, "relaxed": {"symbols": ["Br", "Hf", "N", "N", "Hf", "Br", "Br", "Hf", "N", "N", "Hf", "Br", "Br", "Hf", "N", "N", "Hf", "Br", "Br", "Hf", "N", "N", "Hf", "Br", "Te", "Bi", "Se", "Bi", "Te", "Te", "Bi", "Se", "Bi", "Te", "Te", "Bi", "Se", "Bi", "Te"], "cell": [[7.317197, 0.0, 0.0], [-3.658599, 6.336878, 0.0], [0.0, 0.0, 31.405725]], "positions": [[1.829776, 1.055828, 7.000178], [-0.000325, 0.000155, 8.955599], [0.001358, 2.112118, 9.369971], [-0.00079, 0.000448, 11.083153], [0.000221, 2.112343, 11.498532], [1.818549, 1.066474, 13.447157], [-0.000175, 4.224634, 7.0], [-1.828291, 3.167881, 8.95547], [-1.829843, 5.279789, 9.370256], [-1.826489, 3.166879, 11.083637], [-1.829142, 5.28047, 11.497054], [0.003299, 4.227389, 13.461515], [5.487898, 1.056499, 7.000096], [3.658029, -0.000198, 8.955394], [3.658917, 2.11254, 9.370456], [3.657159, -0.000432, 11.083916], [3.658723, 2.112149, 11.496257], [5.480555, 1.045708, 13.453668], [3.658151, 4.224608, 7.000439], [1.829095, 3.169013, 8.955556], [1.828252, 5.281632, 9.370248], [1.828851, 3.169885, 11.083571], [1.828957, 5.280942, 11.497849], [3.67414, 4.221595, 13.437127], [3.968451, 2.282535, 24.404171], [2.749039, 0.170227, 22.615736], [1.533377, 2.278081, 20.729116], [3.969934, 2.279948, 18.840812], [2.757634, 0.160613, 17.051594], [0.30964, 4.394291, 24.405725], [-0.909576, 2.283154, 22.616121], [-2.136626, 4.395148, 20.730931], [0.306494, 4.393996, 18.848873], [-0.904063, 2.289727, 17.047923], [0.310606, 0.170031, 24.404134], [2.749326, 4.394721, 22.614859], [5.192521, 0.173492, 20.725616], [0.310724, 0.172682, 18.840846], [2.734622, 4.396174, 17.061293]]}}, "run_times": ["HSE06 bands of a free sheet in our DFT code, on 12×12 k-points (5 atoms): 20 s on 16 vCPUs (Intel Xeon).", "HSE06 bands of a free sheet with spin–orbit coupling in our DFT code, on 12×12 k-points (5 atoms): 940 s on 16 vCPUs (Intel Xeon).", "r²SCAN bands of a free sheet with spin–orbit coupling in our DFT code, on 24×24 k-points (5 atoms): 44 s on 16 vCPUs (AMD EPYC).", "single point in r²SCAN+rVV10, in our DFT code, 3 runs (15 to 39 atoms): 17 to 36 s each on 8 vCPUs (AMD EPYC)."]}